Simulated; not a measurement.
{"formula": "BaMg2P2", "space_group": "P-3m1", "property": "point defect", "of": {"defect": "Ba on Mg's site"}, "method": {"name": "HSE06 supercell at one k-point, with the atoms held where r²SCAN+rVV10 left them after a search in PBEsol, and corrected for its size", "program": "VASP 6.6.1, with our DFT code for the band gap and the permittivities, and pydefect 0.10.1 for the correction", "known_error": "This sort of defect wasn't checked systematically, but donors' levels deeper than 0.1 eV were 0.3 eV from measured ones on average, and anion vacancies' 0.5 eV; it binds localised holes less deeply than our study in r²SCAN, by up to 2 eV in the widest gaps."}, "notes": ["Charges from +2 to −2 were calculated, in a supercell of 50 atoms whose images lie 10.7 Å apart. There, at one mean-value k-point, away from Γ, VASP relaxed 16 defect structures with PBEsol, and then, with r²SCAN+rVV10, the best at each charge that the defect held. A relaxation stops, often at its first step in the second functional, once it is predicted to gain under 4 meV more in the first or 8 meV in the second, and that gain is counted. One that runs out of steps may have up to 50 meV left. The size correction (after Kumagai and Oba) uses a static permittivity of 13.3 to 15.6 by axis.", "An electron that might trap itself beside it wasn't sought. Only the nearest neighbours are listed, so longer bonds may be left out.", "The remaining notes are on the crystal's structure and ground state.", "The gap in r²SCAN+rVV10 is typically 20 to 30% too narrow, by our tests."], "caution": "Some of these results are doubtful; see the notes after them.", "structure": {"cell": {"a": 4.354, "c": 7.581}, "sites": [["Ba", "1a", 0, 0, 0], ["Mg", "2d", "1/3", "2/3", 0.3772], ["P", "2d", "1/3", "2/3", 0.7231]], "relaxed_in": "r²SCAN+rVV10", "starting_structure": "a calculated one from the Materials Project"}, "values": {"host_band_gap_eV": 1.79, "stable_charges": [0], "transition_levels": []}, "ground_state": {"method": "r²SCAN+rVV10", "program": "our DFT code", "energy_above_hull_meV_per_atom": 0, "magnetic_order": "none"}, "notes_on_the_results": {"notes": ["VASP then ran HSE06 on three of the defect's structures and on the perfect cell, with the atoms held. Those are the states that were stable in r²SCAN or might become so, and the hybrid hasn't tested any other charge. The valence-band top is the perfect cell's highest level, moved by r²SCAN's step from its k-point to the true top, and the gap of 1.8 eV is HSE06's by our DFT code.", "The defect is neutral at every Fermi level, with no level found in the gap. No positive state was found to be stable in the gap (though the crossing (+1/0) lies only 0.04 eV inside the valence band). No negative state was found to be stable in the gap.", "Counting from the valence-band top, the study from r²SCAN+rVV10's energies, in the same gap, has (+1/0) at 0.10 eV. That study's energy at a charge of +1 isn't plain r²SCAN's, whose self-interaction tends to spread a carrier. The trapped hole's energy is taken from its orbital, as calculated in the same structure without that carrier.", "At a charge of 0, it has 4 P at 2.94 Å and 3 Mg at 3.37 Å, where Mg had 4 P at 2.63 Å and 3 Mg at 3.13 Å, and lies 0.3 Å off the site.", "At a charge of +2 at least one starting structure didn't settle, or rearranged the whole cell, and is left out."]}, "run_times": {"this_property": ["Our DFT code, r²SCAN single point, 2 runs (5 atoms): 5 s (81 k-points) and 7 s (375 k-points) on 4 vCPUs (AMD EPYC).", "Our DFT code, r²SCAN single point with band energies, 4 runs (5 atoms): from 4 s (81 k-points, bands at 12 k-points) to 7 s (81 k-points, bands at 68 k-points) on 4 vCPUs (AMD EPYC), summing to 23 s.", "Our DFT code, HSE06 single point (5 atoms, 144 k-points): 18 s on 16 vCPUs (AMD EPYC).", "Our DFT code, r²SCAN DFPT Γ-point phonons, permittivity and Born charges with their ground state (5 atoms, 144 k-points, further k-points of its own for the field's response): 20 s on 16 vCPUs (AMD EPYC).", "pydefect, finite-size charge corrections, 22 runs: 2 to 3 s each on 4 vCPUs, summing to 48 s.", "Its runs, timed or not, include those on the perfect crystal, and the semilocal search for the defect's structures."]}}